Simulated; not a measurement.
{"formula": "BaSrCa2In4", "space_group": "R-3m", "property": "Bader charges", "method": {"name": "r²SCAN, with Bader's analysis of the density", "program": "our DFT code", "known_error": "In our tests on over 100 crystals, our DFT code's and VASP's mean charges of an element differed by 0.01 e in the median, and by about 0.3 e at most, in perchlorates, where our DFT code's match a calculation with all the electrons."}, "notes": ["A Bader charge is not an oxidation state: in a salt it's usually smaller, and in an alloy it also counts how the atoms share the space.", "Our own script averages the atoms' charges, and gives any maximum of the density on a bond between two like atoms of a non-metal or metalloid to those atoms.", "Electrons between the atoms, as in an electride, count as an atom's unless the density has a maximum there."], "values": {"mean_charges_e": {"Ba": 1.04, "Sr": 1.26, "Ca": 1.33, "In": -1.24}, "mean_basin_volumes_Å3": {"Ba": 28.7, "Sr": 21.3, "Ca": 16.9, "In": 43.5}}, "structure": {"cell": {"a": 5.671, "c": 27.746}, "sites": [["Ba", "3a", 0, 0, 0], ["Sr", "3b", 0, 0, 0.5], ["Ca", "6c", 0, 0, 0.2495], ["In", "6c", 0, 0, 0.1266], ["In", "6c", 0, 0, 0.3775]], "relaxed_in": "r²SCAN", "starting_structure": "a calculated one from the Alexandria database"}, "ground_state": {"method": "r²SCAN", "program": "our DFT code", "energy_above_hull_meV_per_atom": 52, "magnetic_order": "none"}, "run_times": {"this_property": ["Our DFT code, r²SCAN single point with Bader charges (8 atoms, 392 k-points): 24 s on 4 vCPUs (AMD EPYC)."]}}